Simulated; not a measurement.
{"formula": "SrSb2F12", "space_group": "C2", "property": "electric field gradients and quadrupole couplings", "method": {"name": "r²SCAN+rVV10", "program": "dft", "known_error": "In our tests on 74 crystals, 83 quadrupole couplings of various elements lay typically 10% from the measured ones, and within 25% four times in five, though small ones can be far off."}, "notes": ["The gradients are for atoms at rest. Vzz is the tensor's principal value of largest size. A coupling is the size of eQVzz/h, for the isotope's tabulated quadrupole moment Q (Stone, IAEA, INDC(NDS)-0833, 2021). A site's number counts its element's sites in the structure's order.", "Spin–orbit coupling is left out, which can move the gradients at and beside Sb. In our tests it moved some heavy elements' by next to nothing, and Bi's in Bi₂Se₃ by over half.", "The remaining notes are on the crystal's structure and ground state.", "The gap of a halide in r²SCAN+rVV10 is typically 25 to 35% too narrow, by our tests."], "caution": "The crystal's structure or ground state is in some doubt; see the notes after the results.", "structure": {"cell": {"a": 5.233, "b": 8.953, "c": 9.704, "beta": 100.85}, "sites": [["Sr", "2a", 0, 0, 0], ["Sb", "4c", 0.0968, 0.6645, 0.2809], ["F", "4c", 0.0723, 0.5156, 0.8521], ["F", "4c", 0.1104, 0.8017, 0.8509], ["F", "4c", 0.1663, 0.1791, 0.8513], ["F", "4c", 0.1815, 0.6529, 0.6251], ["F", "4c", 0.2004, 0.0131, 0.625], ["F", "4c", 0.2334, 0.325, 0.6215]], "relaxed_in": "r²SCAN+rVV10", "starting_structure": "a guess, made by putting other elements into another crystal's structure, and relaxing or resizing it with learned potentials"}, "values": {"sites": {"Sr": {"Vzz_1e21_V_per_m2": -1.21, "asymmetry": 0.55, "isotope": "87Sr", "quadrupole_coupling_size_MHz": 8.93, "highest_NQR_line_MHz": 1.45}, "Sb": {"Vzz_1e21_V_per_m2": 5.08, "asymmetry": 0.25, "Vzz_axis": "at 63° to its shortest bond (to F)", "isotope": "121Sb", "quadrupole_coupling_size_MHz": 66.7, "highest_NQR_line_MHz": 19.8}, "F1": {"Vzz_1e21_V_per_m2": 13.4, "asymmetry": 0.14}, "F2": {"Vzz_1e21_V_per_m2": 13.4, "asymmetry": 0.14}, "F3": {"Vzz_1e21_V_per_m2": 13.4, "asymmetry": 0.14}, "F4": {"Vzz_1e21_V_per_m2": 17.3, "asymmetry": 0.07}, "F5": {"Vzz_1e21_V_per_m2": 17.7, "asymmetry": 0.03}, "F6": {"Vzz_1e21_V_per_m2": 17.7, "asymmetry": 0.04}}}, "ground_state": {"method": "r²SCAN+rVV10", "program": "dft", "energy_above_hull_meV_per_atom": 33, "magnetic_order": "none"}, "notes_on_the_results": {"notes": ["By Löwdin's projections, Sb's p orbital along the axis of Vzz holds 0.48 electrons, and the two across it 0.49 each on average. These counts move charge from anions to cations, so they compare only between sites with like neighbours, and to about 0.03 electron. In our tests an imbalance of under 0.2 electron followed the gradient poorly.", "The remaining notes are on the crystal's structure and ground state.", "The crystal's relaxation began in space group P1 with 15 atoms in the primitive cell, and ended within 0.03 Å of the higher symmetry of space group C2.", "The crystal lies 33 meV per atom above another structure of this formula, one built by analogy with a form of AgSb₂F₁₂, in space group P-1."]}, "run_times": {"this_property": ["r²SCAN+rVV10 single point with electric field gradients (15 atoms, 196 k-points): 20 s on 16 vCPUs (AMD EPYC).", "r²SCAN+rVV10 single point (15 atoms, 196 k-points): 24 s on 16 vCPUs (AMD EPYC).", "Together these used 12 vCPU-minutes."]}}